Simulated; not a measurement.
{"formula": "Zr2Se3S3", "space_group": "Pm", "property": "infrared spectrum", "method": {"name": "r²SCAN+rVV10, from the harmonic vibrations at Γ and the Born charges, with the response to a field in r²SCAN", "program": "dft", "known_error": "In our tests of r²SCAN on 200 measured infrared and Raman lines of 41 crystals, half of the frequencies were within 1.6% and nine in ten within 7%, soft ones worst, but no intensity was compared with a measurement."}, "notes": ["By symmetry, the optical modes are 14A′ + 7A″, seen in both Raman and infrared spectra.", "Only a few kinds of bond are examined in naming a mode's motion, so it may also stretch others.", "The lines are at their harmonic, transverse frequencies. Stability away from Γ wasn't calculated. Intensities are areas, averaged over directions and for a mole of the formula as it's written. A relative one has the largest as 100. Brackets give the direction of the field that is absorbed. Only the main shares of the kinetic energy are given."], "caution": "Some of these results are doubtful; see the notes after them.", "values": {"infrared_active_lines": 21, "strongest_line_cm-1": 237, "its_intensity_km_per_mol": 521, "total_intensity_km_per_mol": 1604, "highest_polar_longitudinal_frequency_cm-1": 530, "lines": [{"frequency_cm-1": 71, "symmetry": "A′ (⊥ b)", "relative_intensity": 0, "raman_active": true, "kinetic_energy": "Se 51%, S 29%, Zr 20%"}, {"frequency_cm-1": 81, "symmetry": "A″ (∥ b)", "relative_intensity": 0, "raman_active": true, "kinetic_energy": "Se 49%, Zr 33%, S 18%"}, {"frequency_cm-1": 91, "symmetry": "A′ (⊥ b)", "relative_intensity": 0, "raman_active": true, "kinetic_energy": "S 46%, Se 35%, Zr 19%"}, {"frequency_cm-1": 108, "symmetry": "A″ (∥ b)", "relative_intensity": 0, "raman_active": true, "kinetic_energy": "Se 51%, S 33%, Zr 16%", "motion": "turns SeS groups"}, {"frequency_cm-1": 120, "symmetry": "A′ (⊥ b)", "relative_intensity": 0, "raman_active": true, "kinetic_energy": "S 57%, Zr 23%, Se 20%"}, {"frequency_cm-1": 129, "symmetry": "A′ (⊥ b)", "relative_intensity": 0, "raman_active": true, "kinetic_energy": "Zr 40%, S 33%, Se 27%"}, {"frequency_cm-1": 135, "symmetry": "A″ (∥ b)", "relative_intensity": 0, "raman_active": true, "kinetic_energy": "Se 85%", "motion": "stretches Zr–Se"}, {"frequency_cm-1": 145, "symmetry": "A″ (∥ b)", "relative_intensity": 25, "raman_active": true, "kinetic_energy": "Se 63%, S 23%", "motion": "stretches Zr–Se"}, {"frequency_cm-1": 156, "symmetry": "A″ (∥ b)", "relative_intensity": 0, "raman_active": true, "kinetic_energy": "S 99%", "motion": "turns S₂ groups"}, {"frequency_cm-1": 169, "symmetry": "A′ (⊥ b)", "relative_intensity": 10, "raman_active": true, "kinetic_energy": "Se 72%, S 17%", "motion": "stretches Zr–Se"}, {"frequency_cm-1": 195, "symmetry": "A′ (⊥ b)", "relative_intensity": 6, "raman_active": true, "kinetic_energy": "Se 75%, S 18%", "motion": "stretches Zr–Se"}, {"frequency_cm-1": 202, "symmetry": "A′ (⊥ b)", "relative_intensity": 1, "raman_active": true, "kinetic_energy": "Se 85%", "motion": "stretches Zr–Se"}, {"frequency_cm-1": 215, "symmetry": "A′ (⊥ b)", "relative_intensity": 2, "raman_active": true, "kinetic_energy": "Se 59%, S 30%", "motion": "stretches Zr–Se"}, {"frequency_cm-1": 223, "symmetry": "A″ (∥ b)", "relative_intensity": 90, "raman_active": true, "kinetic_energy": "Zr 49%, S 45%", "motion": "stretches Zr–S and Zr–Se"}, {"frequency_cm-1": 237, "symmetry": "A″ (∥ b)", "relative_intensity": 100, "raman_active": true, "kinetic_energy": "S 55%, Zr 44%", "motion": "shifts S₂ groups"}, {"frequency_cm-1": 248, "symmetry": "A′ (⊥ b)", "relative_intensity": 14, "raman_active": true, "kinetic_energy": "Zr 46%, Se 37%, S 17%", "motion": "stretches Zr–Se"}, {"frequency_cm-1": 266, "symmetry": "A′ (⊥ b)", "relative_intensity": 4, "raman_active": true, "kinetic_energy": "Zr 53%, S 32%, Se 15%", "motion": "stretches Zr–Se"}, {"frequency_cm-1": 276, "symmetry": "A′ (⊥ b)", "relative_intensity": 19, "raman_active": true, "kinetic_energy": "S 58%, Zr 37%", "motion": "stretches Zr–S and Zr–Se"}, {"frequency_cm-1": 286, "symmetry": "A′ (⊥ b)", "relative_intensity": 14, "raman_active": true, "kinetic_energy": "Zr 53%, S 41%", "motion": "stretches Zr–S and Zr–Se"}, {"frequency_cm-1": 417, "symmetry": "A′ (⊥ b)", "relative_intensity": 13, "raman_active": true, "kinetic_energy": "S 75%, Se 21%", "motion": "stretches Se–S"}, {"frequency_cm-1": 528, "symmetry": "A′ (⊥ b)", "relative_intensity": 8, "raman_active": true, "kinetic_energy": "S 99%", "motion": "stretches S–S"}]}, "structure": {"cell": {"a": 5.344, "b": 3.707, "c": 9.338, "beta": 97.82}, "sites": [["Zr", "1a", 0, 0, 0], ["Zr", "1b", 0.4259, 0.5, 0.6782], ["Se", "1a", 0.1746, 0, 0.495], ["Se", "1a", 0.4753, 0, 0.8962], ["Se", "1b", 0.9498, 0.5, 0.7826], ["S", "1a", 0.5941, 0, 0.5193], ["S", "1b", 0.2358, 0.5, 0.1633], ["S", "1b", 0.8482, 0.5, 0.1671]], "relaxed_in": "r²SCAN+rVV10", "starting_structure": "a calculated one from the Materials Project"}, "ground_state": {"method": "r²SCAN+rVV10", "program": "dft", "energy_above_hull_meV_per_atom": 50, "magnetic_order": "none"}, "notes_on_the_results": {"notes": ["The second strongest line, at 223 cm⁻¹, is 90% as strong as the strongest, so a small error could make them change places.", "The Born charges, as means over directions and each element's atoms, are 3.43 for Zr, −1.35 for Se and −0.93 for S. A line's dipole needn't follow from the mean Born charges, since their principal values run from 1.76 to 5.80 for Zr, from −2.35 to 0.56 for Se and from −1.76 to 0.07 for S.", "The remaining notes are on the crystal's structure and ground state.", "At its size, the gap in r²SCAN+rVV10 is typically 20 to 40% too narrow, by our tests, and can be under half the real one."]}, "run_times": {"this_property": ["r²SCAN+rVV10 finite-difference Γ-point phonons with their ground state (8 atoms, 126 k-points): 8.0 min on 4 vCPUs (Intel Xeon Platinum 8488C).", "r²SCAN DFPT permittivity and Born charges with their ground state (8 atoms, 126 k-points, 480-point k-mesh for the density and further k-points of its own for the field's response): 92 s on 16 vCPUs (AMD EPYC).", "Together these used 57 vCPU-minutes."]}}